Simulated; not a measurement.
{"formula": "PrZnSbO", "space_group": "P4/nmm", "property": "Bader charges", "method": {"name": "r²SCAN, with Bader's analysis of the density", "program": "our DFT code", "known_error": "In our tests on ten compounds of lanthanides with 4f in the core, our DFT code's charge on the lanthanide was 0.03 to 0.08 e higher than VASP's, and no other element's differed by more."}, "notes": ["A Bader charge is not an oxidation state: in a salt it's usually smaller, and in an alloy it also counts how the atoms share the space.", "Our own script averages the atoms' charges, and gives any maximum of the density on a bond between two like atoms of a non-metal or metalloid to those atoms.", "The values leave out spin–orbit coupling.", "The remaining notes are on the crystal's structure and ground state.", "Pr is calculated as trivalent, with its 4f electrons held in the core, so their moment and levels are left out. Its PAW file is pslibrary's, regenerated with an added f projector that was set by agreement with VASP.", "Pr's filled 4f level can really lie above the anions' bands, and narrow the gap greatly.", "The ground state's band edges weren't searched for again with spin–orbit coupling, so its gap with that may be too wide. The ground state's two gaps alone don't show whether spin–orbit coupling has inverted the bands.", "With spin–orbit coupling a gap in r²SCAN is usually too narrow, unless the bands are inverted, so it needn't be nearer the real one than the gap without.", "The ground state's values with spin–orbit coupling are our DFT code's without it, plus the changes that VASP finds in r²SCAN, since our DFT code can't add it with our PAW files that hold 4f electrons in the core."], "caution": "The crystal's structure or ground state is in some doubt; see the notes after the results.", "structure": {"origin_choice": 2, "cell": {"a": 4.198, "c": 9.61}, "sites": [["Pr", "2c", 0.25, 0.25, 0.3811], ["Zn", "2a", 0.75, 0.25, 0], ["Sb", "2c", 0.25, 0.25, 0.821], ["O", "2b", 0.75, 0.25, 0.5]], "relaxed_in": "r²SCAN", "starting_structure": "a calculated one from the Materials Project"}, "values": {"mean_charges_e": {"Pr": 2.07, "Zn": 0.36, "Sb": -1.02, "O": -1.41}, "mean_basin_volumes_Å3": {"Pr": 19.4, "Zn": 15.8, "Sb": 35.4, "O": 14.0}}, "ground_state": {"method": "r²SCAN", "program": "our DFT code", "energy_above_hull_meV_per_atom": 0, "magnetic_order_without_4f_moments": "none"}, "notes_on_the_results": {"notes": ["The remaining notes are on the crystal's structure and ground state.", "Without spin–orbit coupling, a narrow gap in r²SCAN of a compound of Sb, Te, Hg or Tl can be too wide as well as too narrow."]}, "run_times": {"this_property": ["Our DFT code, r²SCAN single point with Bader charges (8 atoms, 256 k-points): 12 s on 4 vCPUs (AMD EPYC)."]}}